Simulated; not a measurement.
{"formula": "ZnAl2S4", "space_group": "Fd-3m", "property": "infrared spectrum", "method": {"name": "r²SCAN, from the harmonic vibrations at Γ and the Born charges", "program": "dft", "known_error": "In our tests of r²SCAN on 200 measured infrared and Raman lines of 41 crystals, half of the frequencies were within 1.6% and nine in ten within 7%, soft ones worst, but no intensity was compared with a measurement."}, "notes": ["By symmetry, the optical modes are A1g + Eg + 3T2g, seen in Raman spectra alone; 4T1u, seen in infrared spectra alone; and 2A2u + 2Eu + T1g + 2T2u, seen in neither.", "The lines are at their harmonic, transverse frequencies. Stability away from Γ wasn't calculated. Only some are described one by one, mostly the strongest. Intensities are areas, averaged over directions and for a mole of the formula as it's written. A relative one has the largest as 100, and is null where symmetry forbids the line. Only the main shares of the kinetic energy are given. A line with no motion named may still stretch bonds.", "The remaining notes are on the crystal's structure and ground state.", "The gap in r²SCAN is typically 20 to 30% too narrow, by our tests."], "values": {"infrared_active_lines": 4, "strongest_line_cm-1": 338, "its_intensity_km_per_mol": 2622, "total_intensity_km_per_mol": 3890, "highest_polar_longitudinal_frequency_cm-1": 478, "lines": [{"frequency_cm-1": 126, "symmetry": "T1u", "relative_intensity": 2, "raman_active": false, "kinetic_energy": "Zn 51%, S 30%, Al 19%"}, {"frequency_cm-1": 296, "symmetry": "T1u", "relative_intensity": 20, "raman_active": false, "kinetic_energy": "S 58%, Zn 23%, Al 20%", "motion": "stretches Zn–S"}, {"frequency_cm-1": 338, "symmetry": "T1u", "relative_intensity": 100, "raman_active": false, "kinetic_energy": "Al 65%, S 35%", "motion": "stretches Al–S"}, {"frequency_cm-1": 431, "symmetry": "T1u", "relative_intensity": 27, "raman_active": false, "kinetic_energy": "Al 75%, S 25%", "motion": "stretches Al–S"}, {"frequency_cm-1": 442, "symmetry": "A2u", "relative_intensity": null, "raman_active": false, "kinetic_energy": "Al 68%, S 32%", "motion": "stretches Al–S"}], "all_absorbing_lines_cm-1": [126, 296, 338, 431], "their_relative_intensities": [2, 20, 100, 27]}, "structure": {"origin_choice": 2, "cell": {"a": 10.016}, "sites": [["Zn", "8a", 0.125, 0.125, 0.125], ["Al", "16d", 0.5, 0.5, 0.5], ["S", "32e", 0.2593, 0.2593, 0.2593]], "relaxed_in": "r²SCAN", "starting_structure": "a measured one from the Crystallography Open Database"}, "ground_state": {"method": "r²SCAN", "program": "dft", "energy_above_hull_meV_per_atom": 0, "magnetic_order": "none"}, "notes_on_the_results": {"notes": ["The Born charges, as means over directions and each element's atoms, are 2.22 for Zn, 3.05 for Al and −2.08 for S. A flat surface's strongest phonon polariton, at which the permittivity is −1, lies at 467 cm⁻¹."]}, "run_times": {"this_property": ["r²SCAN DFPT Γ-point phonons, permittivity and Born charges with their ground state (14 atoms, 4×4×4 k-mesh, 4×4×4 k-mesh for the field's response in a reduced basis): 2.1 min on 16 vCPUs (Intel Xeon)."]}}